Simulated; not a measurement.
{"formula": "Pd5Au5In2", "space_group": "C2/m", "property": "orbital make-up of the electronic states", "method": {"name": "r²SCAN, with Löwdin's projections of the states", "program": "our DFT code", "known_error": "In our tests on 61 crystals, our DFT code and VASP agreed within 0.05 eV on a centre and 1 point on a share nine times in ten, but another choice of orbitals often changes a share by 10 to 60% of itself, and typically moves a centre by 0.1 eV, or by 0.3 for an early metal's d and 0.7 for a metal's p."}, "notes": ["Our DFT code projects the states on free atoms' orbitals, made orthogonal by Löwdin's method, and our own script averages over energy, so counts and shares are approximate.", "A shell's centre is the mean energy of the middle 80% of its filled states, over all its element's atoms, and its marks are the means around their 10% and 90% points. Its count includes its share of the bonds, so a formally empty shell has one too.", "Energies are from the Fermi level, and states are counted down to −12 eV, or −17 for In 5s and In 5p. A shell may have gaps between its marks, so its centre is a mean and needn't be a level. Weight in a distant band can pull a mark far out, and the centre too.", "Densities of states are of both spins, and are converged to about 5%, except beside narrow peaks and in dips. Those at the Fermi level are averaged over about 0.1 eV, so beside a steep edge they take in its tail.", "The rest of the states lies in shells that aren't named, such as most elements' outer s, or in no orbital, as between the atoms. Most metals' empty p shells aren't projected on, so their neighbours' counts and shares take in part of that weight.", "These states are calculated without spin–orbit coupling, which would split Au 5d and In 5p."], "values": {"filled_shells": {"Pd 4d": {"electrons_per_atom": 9.4, "centre_eV": -2.54, "lower_mark_eV": -4.9, "upper_mark_eV": -1.1}, "Au 5d": {"electrons_per_atom": 9.7, "centre_eV": -4.48, "lower_mark_eV": -6.1, "upper_mark_eV": -2.1}, "In 5s": {"electrons_per_atom": 1.2, "centre_eV": -6.42, "lower_mark_eV": -8.6, "upper_mark_eV": -1.3}, "In 5p": {"electrons_per_atom": 2.1, "centre_eV": -4.14, "lower_mark_eV": -6.8, "upper_mark_eV": -0.9}}, "states_at_the_fermi_level_per_eV_per_atom": 0.33, "mean_states_per_eV_per_atom_in_ranges_from_the_fermi_level": {"−1.5 to 0 eV": 0.83, "−0.3 to 0 eV": 0.3, "0 to 0.3 eV": 0.31, "0 to 1.5 eV": 0.3}, "shares_at_the_fermi_level_percent": {"Pd 4d": 36, "In 5p": 17, "Au 5d": 12, "In 5s": 7, "the rest": 28}, "states_at_the_fermi_level_per_eV_per_atom_of_its_element": {"Pd 4d": 0.29, "Au 5d": 0.096, "In 5s": 0.14, "In 5p": 0.33}}, "structure": {"cell": {"a": 12.392, "b": 3.988, "c": 9.166, "beta": 117.73}, "sites": [["Pd", "2a", 0, 0, 0], ["Pd", "4i", 0.0817, 0, 0.7503], ["Pd", "4i", 0.1657, 0, 0.4987], ["Au", "2d", 0, 0.5, 0.5], ["Au", "4i", 0.2511, 0, 0.2541], ["Au", "4i", 0.3335, 0, 0.0005], ["In", "4i", 0.4174, 0, 0.7438]], "relaxed_in": "r²SCAN", "starting_structure": "a calculated one from the Alexandria database"}, "ground_state": {"method": "r²SCAN", "program": "our DFT code", "energy_above_hull_meV_per_atom": 31, "magnetic_order": "none"}, "notes_on_the_results": {"notes": ["Within 1.5 eV of the Fermi level the density of states, per eV and atom and averaged over about 0.1 eV, is highest (1.69) at the lower end of that range. Within 1.5 eV of the Fermi level it is lowest (0.27) at +0.95 eV."]}, "run_times": {"this_property": ["Our DFT code, r²SCAN single point with density of states (12 atoms, 10×10×10 k-mesh, 18×18×18 k-mesh for the density of states): 4.2 min on 16 vCPUs (AMD EPYC)."]}}